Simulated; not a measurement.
{"material": "amorphous Nb₀.₆Sc₀.₄O₁.₈N₀.₂ on InAs", "family": "amorphous insulators on silicon, germanium and other cubic channels", "design": {"channel": "InAs", "host": "Nb", "guest": "Sc", "share": 0.4, "nitrogen": 0.1}, "what": "one cell of amorphous Nb₀.₆Sc₀.₄O₁.₈N₀.₂", "formula": "Nb21Sc14N7O63", "method": "Quenched from the melt with the learned potential PET-MAD, which also gave the vibrations, and relaxed with its cell in r²SCAN (our DFT code). The gap with vibrations is from one snapshot, so its difference from the gap at rest is noisy. A gap is at Γ. It passes over one filled level for every 20 anions, and up to as many empty ones that are spread over fewer than ten atoms. The optical permittivity is from r²SCAN in VASP.", "check_against_measurements": {"summary": "This method failed its check, against internal photoemission from one group on 12 channels and photoemission from seven groups on silicon. Between channels, a change in the insulator's conduction edge over the channel's valence edge was 0.68 eV off (root mean square), where 0.5 was allowed and predicting no change gives 0.70. A change of insulator was 0.69 eV off for electrons, against 0.64, and 0.87 for holes, against 0.92. Without silica, both were about twice as far off as predicting no change. Against internal photoemission, the conduction edges of insulators other than silica lay 0.5 eV too low on silicon, on average, and 0.5 eV too high on germanium. Barriers for holes were 0.7 eV too high on average, and Al₂O₃'s and HfO₂'s on silicon 0.9 to 2.3 eV too high. Nine of the alloy channels weren't compared, SiGe among them. The channel's gap, which the barrier for electrons subtracts, is unchecked, as are the density, the permittivity and the bonds.", "properties": {}}, "caveats": ["By our own rule, a cell is partly crystallised if its cations' strongest Bragg peak is over half a perfect crystal's. Glassy ones have 0.15 to 0.4 of it, and some lie between.", "The hybrid's gaps of these glasses can miss those of real films by about 2 eV either way. Silica's is 9.9 eV against a measured 8.9 (Afanas'ev and Stesmans, 2000)."], "quench_ps": 14.4, "partly_crystallised": false, "gap_ev": {"r2scan": 3.139, "hse06": 4.109, "dielectric_dependent_pbe0": 4.962, "dielectric_dependent_pbe0_with_vibrations": 4.971}, "cations": {"Nb": {"anions_around": 5.571, "median_bond_angstrom": 1.978}, "Sc": {"anions_around": 5.571, "median_bond_angstrom": 2.1}}, "largest_force_left_ev_angstrom": 0.055, "structure_from_learned_potential": {"lattice_angstrom": [[11.943, 0.0, 0.0], [0.0, 11.943, 0.0], [0.0, 0.0, 11.943]], "sites_fractional": [["O", 0.4667, 0.1615, 0.9551], ["O", 0.3007, 0.3225, 0.9299], ["O", 0.7529, 0.9642, 0.8955], ["O", 0.8007, 0.8273, 0.7197], ["O", 0.8648, 0.1286, 0.0591], ["O", 0.5423, 0.7055, 0.7324], ["O", 0.0806, 0.63, 0.6474], ["Sc", 0.696, 0.4499, 0.1461], ["Sc", 0.854, 0.7674, 0.5541], ["O", 0.0812, 0.4675, 0.9517], ["Nb", 0.6063, 0.0807, 0.9354], ["O", 0.8154, 0.0541, 0.255], ["N", 0.8807, 0.3564, 0.074], ["Sc", 0.3389, 0.6677, 0.4472], ["Sc", 0.8588, 0.7208, 0.9629], ["O", 0.2975, 0.0177, 0.2964], ["Nb", 0.4569, 0.98, 0.6788], ["O", 0.6837, 0.4902, 0.4819], ["O", 0.9993, 0.8241, 0.6259], ["O", 0.8651, 0.5986, 0.578], ["Nb", 0.9925, 0.4733, 0.0788], ["Nb", 0.3733, 0.4649, 0.9079], ["Nb", 0.8481, 0.2322, 0.1805], ["O", 0.7674, 0.2144, 0.4386], ["N", 0.6289, 0.0309, 0.0728], ["N", 0.4165, 0.1267, 0.7255], ["Nb", 0.2892, 0.967, 0.4301], ["O", 0.5397, 0.3012, 0.4541], ["O", 0.712, 0.2941, 0.2099], ["N", 0.9636, 0.8382, 0.8878], ["Nb", 0.8387, 0.5415, 0.4251], ["O", 0.6641, 0.0039, 0.4442], ["O", 0.3893, 0.6279, 0.2895], ["O", 0.065, 0.973, 0.7403], ["Sc", 0.879, 0.2454, 0.9233], ["O", 0.4586, 0.5255, 0.4942], ["Nb", 0.1936, 0.5348, 0.6275], ["N", 0.2154, 0.2371, 0.753], ["O", 0.3557, 0.8756, 0.7232], ["Nb", 0.0062, 0.9912, 0.575], ["O", 0.3071, 0.3658, 0.5808], ["O", 0.6383, 0.8101, 0.3291], ["O", 0.7722, 0.5353, 0.2688], ["Sc", 0.6479, 0.8388, 0.7802], ["Nb", 0.4085, 0.3862, 0.4567], ["Nb", 0.4685, 0.5612, 0.1786], ["Nb", 0.3426, 0.1692, 0.8557], ["O", 0.1156, 0.3036, 0.4641], ["O", 0.6634, 0.4843, 0.965], ["O", 0.2855, 0.1314, 0.5175], ["Sc", 0.7831, 0.9765, 0.0928], ["O", 0.696, 0.7127, 0.9011], ["Nb", 0.6907, 0.3288, 0.5212], ["Sc", 0.1435, 0.4331, 0.3511], ["O", 0.5399, 0.9624, 0.834], ["O", 0.1353, 0.9746, 0.4918], ["O", 0.0913, 0.4674, 0.197], ["O", 0.2234, 0.0681, 0.8899], ["N", 0.0805, 0.416, 0.6919], ["O", 0.8484, 0.3783, 0.558], ["O", 0.8489, 0.6937, 0.3851], ["O", 0.9433, 0.6308, 0.8178], ["Sc", 0.3521, 0.7144, 0.7722], ["Nb", 0.149, 0.3795, 0.8283], ["O", 0.6513, 0.292, 0.6609], ["O", 0.9499, 0.1114, 0.4693], ["O", 0.4414, 0.9613, 0.5087], ["O", 0.4832, 0.7393, 0.4993], ["O", 0.686, 0.7456, 0.5395], ["O", 0.6011, 0.9187, 0.6357], ["Nb", 0.8795, 0.9521, 0.8], ["Sc", 0.739, 0.7114, 0.2358], ["O", 0.1878, 0.7401, 0.8193], ["O", 0.3122, 0.3826, 0.3386], ["O", 0.9098, 0.6042, 0.0714], ["O", 0.663, 0.5265, 0.7319], ["O", 0.8838, 0.9175, 0.4653], ["O", 0.3159, 0.6427, 0.6277], ["Sc", 0.9458, 0.2813, 0.4544], ["O", 0.9377, 0.0996, 0.8532], ["O", 0.3689, 0.5118, 0.0636], ["Nb", 0.2018, 0.2357, 0.5822], ["O", 0.7037, 0.2124, 0.9003], ["Sc", 0.6743, 0.3582, 0.8161], ["O", 0.8669, 0.0264, 0.6593], ["O", 0.8425, 0.3774, 0.8116], ["O", 0.6066, 0.6316, 0.1443], ["O", 0.2053, 0.5431, 0.4653], ["O", 0.5011, 0.4161, 0.8382], ["Nb", 0.6026, 0.5924, 0.8628], ["Nb", 0.5876, 0.8548, 0.4701], ["Sc", 0.5844, 0.6188, 0.5854], ["Nb", 0.0426, 0.7527, 0.7733], ["O", 0.0676, 0.1492, 0.6371], ["Nb", 0.0963, 0.1213, 0.804], ["O", 0.8024, 0.8072, 0.1101], ["O", 0.2761, 0.8126, 0.4156], ["O", 0.9543, 0.2587, 0.2884], ["O", 0.5394, 0.4348, 0.2218], ["O", 0.0532, 0.2565, 0.8961], ["Nb", 0.8066, 0.0494, 0.4096], ["O", 0.4463, 0.6253, 0.8982], ["Sc", 0.9142, 0.4909, 0.7057], ["N", 0.2632, 0.5034, 0.7962], ["O", 0.9699, 0.4634, 0.3959]]}, "structure_after_r2scan": {"lattice_angstrom": [[12.199, 0.213, -0.167], [0.213, 12.266, 0.142], [-0.167, 0.142, 11.013]], "sites_fractional": [["O", 0.4558, 0.1698, 0.9477], ["O", 0.2827, 0.3101, 0.9314], ["O", 0.7474, 0.9898, 0.8907], ["O", 0.7879, 0.8442, 0.7257], ["O", 0.8688, 0.142, 0.0615], ["O", 0.5193, 0.748, 0.8271], ["O", 0.0886, 0.6585, 0.6681], ["Sc", 0.6997, 0.4387, 0.1592], ["Sc", 0.8463, 0.7622, 0.5584], ["O", 0.0319, 0.466, 0.9213], ["Nb", 0.6026, 0.107, 0.9319], ["O", 0.8055, 0.074, 0.2651], ["N", 0.8647, 0.3619, 0.086], ["Sc", 0.3453, 0.6515, 0.4505], ["Sc", 0.8689, 0.7423, 0.9837], ["O", 0.282, 0.981, 0.2481], ["Nb", 0.4435, 0.9785, 0.6694], ["O", 0.6937, 0.4891, 0.4803], ["O", 0.9847, 0.8295, 0.6412], ["O", 0.8726, 0.593, 0.5937], ["Nb", 0.9756, 0.4726, 0.0795], ["Nb", 0.3736, 0.4384, 0.9111], ["Nb", 0.8551, 0.2309, 0.2036], ["O", 0.7899, 0.1868, 0.4825], ["N", 0.6326, 0.0557, 0.0797], ["N", 0.3801, 0.1251, 0.6971], ["Nb", 0.2864, 0.9431, 0.3986], ["O", 0.5676, 0.2911, 0.4177], ["O", 0.7319, 0.3053, 0.2655], ["N", 0.9589, 0.8672, 0.908], ["Nb", 0.8584, 0.5358, 0.4259], ["O", 0.6743, 0.9668, 0.4443], ["O", 0.3824, 0.6285, 0.2631], ["O", 0.0619, 0.9722, 0.7448], ["Sc", 0.8697, 0.2552, 0.9172], ["O", 0.4633, 0.5126, 0.4884], ["Nb", 0.187, 0.5529, 0.6423], ["N", 0.2004, 0.2404, 0.7359], ["O", 0.3473, 0.8812, 0.7192], ["Nb", 0.0196, 0.9767, 0.5573], ["O", 0.3681, 0.3124, 0.533], ["O", 0.6164, 0.7907, 0.3182], ["O", 0.775, 0.5401, 0.2639], ["Sc", 0.6437, 0.8598, 0.8089], ["Nb", 0.4444, 0.389, 0.3996], ["Nb", 0.4597, 0.5627, 0.1498], ["Nb", 0.3252, 0.1673, 0.851], ["O", 0.1411, 0.2994, 0.4721], ["O", 0.6457, 0.4745, 0.9794], ["O", 0.2727, 0.0965, 0.476], ["Sc", 0.7864, 0.9953, 0.0984], ["O", 0.7147, 0.7187, 0.9161], ["Nb", 0.7077, 0.3256, 0.4935], ["Sc", 0.1526, 0.4293, 0.3514], ["O", 0.5314, 0.991, 0.8285], ["O", 0.1431, 0.9336, 0.4839], ["O", 0.0965, 0.4461, 0.1769], ["O", 0.2105, 0.074, 0.8901], ["N", 0.076, 0.4357, 0.6817], ["O", 0.8663, 0.3739, 0.4902], ["O", 0.8372, 0.6946, 0.3882], ["O", 0.954, 0.6654, 0.8425], ["Sc", 0.35, 0.7266, 0.7968], ["Nb", 0.1413, 0.3769, 0.8255], ["O", 0.6652, 0.3191, 0.6469], ["O", 0.9709, 0.0815, 0.4298], ["O", 0.4394, 0.9439, 0.4859], ["O", 0.485, 0.7183, 0.5121], ["O", 0.6822, 0.7333, 0.553], ["O", 0.5837, 0.903, 0.6421], ["Nb", 0.8731, 0.9618, 0.7892], ["Sc", 0.7382, 0.7121, 0.2358], ["O", 0.1951, 0.7611, 0.854], ["O", 0.316, 0.3885, 0.3117], ["O", 0.9113, 0.6108, 0.0896], ["O", 0.6213, 0.5539, 0.7559], ["O", 0.8947, 0.9005, 0.4532], ["O", 0.3184, 0.647, 0.6468], ["Sc", 0.9792, 0.2406, 0.4782], ["O", 0.9238, 0.1155, 0.8276], ["O", 0.3726, 0.4516, 0.0837], ["Nb", 0.2581, 0.2175, 0.5654], ["O", 0.697, 0.2325, 0.899], ["Sc", 0.6626, 0.3857, 0.8171], ["O", 0.8624, 0.0259, 0.6256], ["O", 0.8317, 0.4016, 0.8129], ["O", 0.5921, 0.6412, 0.1049], ["O", 0.2168, 0.5391, 0.472], ["O", 0.486, 0.3821, 0.8284], ["Nb", 0.5975, 0.6234, 0.9122], ["Nb", 0.577, 0.8358, 0.4704], ["Sc", 0.5968, 0.594, 0.5739], ["Nb", 0.0517, 0.7816, 0.7983], ["O", 0.0614, 0.1373, 0.6162], ["Nb", 0.0825, 0.1275, 0.7925], ["O", 0.7995, 0.8271, 0.1244], ["O", 0.2855, 0.7923, 0.399], ["O", 0.9758, 0.2594, 0.2951], ["O", 0.5404, 0.4569, 0.2464], ["O", 0.0456, 0.2564, 0.8918], ["Nb", 0.8056, 0.0344, 0.4352], ["O", 0.4336, 0.5965, 0.9423], ["Sc", 0.9315, 0.5185, 0.7521], ["N", 0.2526, 0.4958, 0.807], ["O", 0.9979, 0.5071, 0.3827]]}, "run_times": ["r²SCAN and HSE06 on the channel's crystal in our DFT code (8 atoms): 52 s on 16 vCPUs (AMD EPYC).", "melt, quench and vibrations of the glass with PET-MAD, 6 runs (105 atoms): 1,361 to 3,015 s each on 4 vCPUs (AMD EPYC, Intel Xeon).", "r²SCAN relaxation of the glass in our DFT code, 6 runs (105 atoms): 196 to 977 s each on 16 vCPUs (AMD EPYC, Intel Xeon).", "levels of the glass in our DFT code, once with HSE06 and twice with dielectric-dependent PBE0, 6 runs (105 atoms): 303 to 821 s each on 16 vCPUs (AMD EPYC, Intel Xeon).", "melt and quench of the insulator on the channel with PET-MAD, 10 runs (249 atoms): 720 to 1,982 s each on 16 vCPUs (AMD EPYC, Intel Xeon).", "r²SCAN relaxation of the stack in our DFT code, 10 runs (249 atoms): 350 to 1,482 s each on 16 vCPUs (AMD EPYC, Intel Xeon)."]}